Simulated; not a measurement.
{"formula": "BaAl2", "space_group": "C2/m", "property": "orbital make-up of the electronic states", "method": {"name": "r²SCAN, with Löwdin's projections of the states", "program": "our DFT code", "known_error": "In our tests on 61 crystals, our DFT code and VASP agreed within 0.05 eV on a centre and 1 point on a share nine times in ten, but another choice of orbitals often changes a share by 10 to 60% of itself, and typically moves a centre by 0.1 eV, or by 0.3 for an early metal's d and 0.7 for a metal's p."}, "notes": ["Our DFT code projects the states on free atoms' orbitals, made orthogonal by Löwdin's method, and our own script averages over energy, so counts and shares are approximate.", "A shell's centre is the mean energy of the middle 80% of its filled states, over all its element's atoms, and its marks are the means around their 10% and 90% points. Its count includes its share of the bonds, so a formally empty shell has one too.", "Energies are from the Fermi level, and states are counted down to −17 eV. A shell may have gaps between its marks, so its centre is a mean and needn't be a level. Weight in a distant band can pull a mark far out, and the centre too.", "Densities of states are of both spins, and are converged to about 5%, except beside narrow peaks and in dips. Those at the Fermi level are averaged over about 0.1 eV, so beside a steep edge they take in its tail.", "The rest of the states lies in shells that aren't named, such as most elements' outer s, or in no orbital, as between the atoms. Most metals' empty p shells aren't projected on, so their neighbours' counts and shares take in part of that weight.", "The empty d shell of Ba is projected on for the shares, and not for the counts.", "The d shell of Ba is wide enough to take in part of the neighbours' states, so its weight at the Fermi level can be too high.", "These states are calculated without spin–orbit coupling, which would split Ba 5p."], "structure": {"cell": {"a": 12.157, "b": 4.435, "c": 8.072, "beta": 126.55}, "sites": [["Ba", "4i", 0.0659, 0, 0.3439], ["Al", "4i", 0.2805, 0, 0.1598], ["Al", "4i", 0.3669, 0, 0.9235]], "relaxed_in": "r²SCAN", "starting_structure": "a calculated one from the Alexandria database"}, "values": {"filled_shells": {"Ba 5p": {"electrons_per_atom": 6.0, "centre_eV": -13.95, "lower_mark_eV": -14.3, "upper_mark_eV": -13.6}, "Al 3p": {"electrons_per_atom": 2.6, "centre_eV": -2.26, "lower_mark_eV": -6.5, "upper_mark_eV": -0.5}}, "states_at_the_fermi_level_per_eV_per_atom": 0.48, "mean_states_per_eV_per_atom_in_ranges_from_the_fermi_level": {"−1.5 to 0 eV": 0.61, "−0.3 to 0 eV": 0.5, "0 to 0.3 eV": 0.47, "0 to 1.5 eV": 0.47}, "shares_at_the_fermi_level_percent": {"Al 3p": 50, "Ba 5d": 42, "the rest": 8}, "states_at_the_fermi_level_per_eV_per_atom_of_its_element": {"Ba 5d": 0.6, "Al 3p": 0.36}}, "ground_state": {"method": "r²SCAN", "program": "our DFT code", "energy_above_hull_meV_per_atom": 8, "magnetic_order": "none"}, "notes_on_the_results": {"notes": ["Within 1.5 eV of the Fermi level the density of states, per eV and atom and averaged over about 0.1 eV, is highest (0.90) at −1.45 eV. It stays above half of that from −1.73 to −0.43 eV, which reaches beyond those 1.5 eV. Within 1.5 eV of the Fermi level it is lowest (0.25) at +0.80 eV."]}, "run_times": {"this_property": ["Our DFT code, r²SCAN single point with density of states, 2 runs (6 atoms, 9×9×9 k-mesh, 17×17×17 k-mesh for the density of states): 58 to 90 s each on 16 vCPUs (Intel Xeon).", "Of these, the runs added for the analysis of the shells (methods run: r²SCAN) used 15 vCPU-minutes.", "Of these, the runs added for the analysis of the Fermi level (methods run: r²SCAN) used 24 vCPU-minutes.", "A calculation may also rest on runs that weren't added for it."]}}